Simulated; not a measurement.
{"formula": "CaPdF5", "space_group": "C2/c", "property": "band gap", "method": {"name": "HSE06, without phonons or spin–orbit coupling", "program": "dft", "known_error": "In our one test on a magnet of a 4d or 5d metal HSE06's gap was about 2 eV wider than the measured one, and in 44 magnetic insulators of 3d metals it missed by 0.7 eV on average."}, "notes": ["HSE06's band edges were sought on its k-mesh, at points where the ground state's bands lie at or near their edges, and where its own levels pointed to a narrower gap. So a place that symmetry doesn't fix is usually taken from those bands, and is only rough.", "Excitations within a partly filled d shell can absorb light far below this gap.", "Coordinates of k are in the reciprocal axes of the conventional cell.", "The remaining notes are on the crystal's structure and ground state.", "r²SCAN can choose the wrong magnetic order, or give one to a crystal that really has none."], "caution": "The crystal's structure or ground state is in some doubt; see the notes after the results.", "values": {"band_gap_eV": 2.76, "gap_type": "indirect", "valence_top_at": "zone-boundary point k = (0.5, 0.5, −0.5)", "conduction_bottom_at": "zone-boundary point k = (1, 0, 0)", "least_direct_gap_eV": 3.0, "least_direct_gap_at": "near k = (0.8, 0, −0.52)", "sizes_of_the_largest_moments_within_atomic_spheres_μB": {"Pd": 0.6}}, "structure": {"cell": {"a": 9.207, "b": 6.43, "c": 8.121, "beta": 116.32}, "sites": [["Ca", "4e", 0, 0.4574, 0.25], ["Pd", "4a", 0, 0, 0], ["F", "4e", 0, 0.0973, 0.25], ["F", "8f", 0.0081, 0.3055, -0.028], ["F", "8f", 0.2338, 0.0145, 0.6202]], "relaxed_in": "r²SCAN", "starting_structure": "a calculated one from the Open Quantum Materials Database"}, "ground_state": {"method": "r²SCAN", "program": "dft", "energy_above_hull_meV_per_atom": 23, "band_gap_eV": 1.03, "magnetic_order": "antiferromagnetic"}, "notes_on_the_results": {"notes": ["The remaining notes are on the crystal's structure and ground state.", "The crystal's relaxation moved far from the starting structure."]}, "run_times": {"this_property": ["HSE06 single point with band energies (14 atoms, 45 k-points, bands at 8 k-points, spin-polarised): 82 s on 16 vCPUs (Intel Xeon)."]}}